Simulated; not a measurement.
{"formula": "Sr3ZnRhO6", "space_group": "R-3c", "property": "core-level shift in X-ray photoemission", "of": {"line": "Sr 3d", "reference": "strontium, in space group 225"}, "method": {"name": "r²SCAN without spin–orbit coupling, with a core electron taken out of one atom in a supercell of 88 atoms, and the valence electrons relaxed (ΔSCF). Our own script subtracts the reference crystal's result", "program": "VASP 6.6.1, with our DFT code and pydefect 0.10.1 for a charged supercell's images", "known_error": "Our only tests on magnets were ten lines of Fe, Co, Ni, NiO, Co₃Sn₂S₂, CuBi₂O₄ and VN (to which r²SCAN gives moments), of which divalent Cu's lay 1.5 eV below the measured one, and the others from 0.7 below to 0.4 above, while in ionic oxides without moments most lines were about 1 eV too high."}, "notes": ["The hole leaves the supercell charged. The screening part includes a correction of +0.30 eV for its periodic images, with the electrons' permittivity of 5.5 to 8.5 that our DFT code gives in PBEsol+U.", "Counted from the valence band's top, as the known error's measurements of such crystals are too, a shift tells as much of that top as of the atom's charge. Counted from the Fermi level, as most spectra are, the line would lie higher by up to that top's real distance from the conduction band. The top is r²SCAN's, whose error differs between kinds of state, so a small shift between two crystals with unlike tops may be the functional's.", "A positive shift is a higher binding energy than the reference's. The initial-state part is from the level's depth in the ground state, and the screening part is positive where the hole is screened less well than in the reference. Satellites, vibrations and surfaces are left out.", "The level's depth is from the crystal's own cell, and the screening part from two runs of the supercell with the same settings, with the hole and without. There the hole's atom is a species of its own, and the others may have softer PAW files.", "The reference was calculated at its measured structure.", "The remaining notes are on the crystal's structure and ground state.", "r²SCAN can choose the wrong magnetic order, or give one to a crystal that really has none."], "caution": "Some of these results are doubtful; see the notes after them.", "structure": {"cell": {"a": 9.607, "c": 11.13}, "sites": [["Sr", "18e", 0.3649, 0, 0.25], ["Zn", "6a", 0, 0, 0.25], ["Rh", "6b", 0, 0, 0], ["O", "36f", 0.0202, 0.1726, 0.3877]], "relaxed_in": "r²SCAN", "starting_structure": "a measured one from the Crystallography Open Database"}, "values": {"binding_energy_shift_eV": null, "counted_from": "the valence band's top", "reference_counted_from": "the Fermi level"}, "ground_state": {"method": "r²SCAN", "program": "our DFT code", "energy_above_hull_meV_per_atom": 0, "magnetic_order": "ferromagnetic"}, "notes_on_the_results": {"notes": ["Without any hole, VASP's electrons ended with other moments or a much narrower gap, and so not in the crystal's own state. These numbers are that other state's, and aren't counted as this crystal's values.", "These are the figures that aren't counted. Sr: 131.75 eV, which is 2.45 lower than in strontium: −3.63 from the level's depth in the ground state, and +1.18 from the screening of the hole.", "The spins were started in the crystal's ferromagnetic order. The reference, strontium, is calculated with no moments allowed, so any shift includes what the moments themselves do. With the hole, the moments of other atoms changed markedly, which they may have no time to do in photoemission, so the energy may be too low.", "The remaining notes are on the crystal's structure and ground state.", "A distortion to a lower symmetry strains the crystal by up to 1.5% and shifts atoms by up to 0.09 Å, which is averaged out in the structure that is given.", "Without a U, the gap in r²SCAN of a compound with moments on an open d shell can be several times too narrow.", "The ground state leaves out spin–orbit coupling, which is strong on Rh, and can change or remove the moments, and with them the order and any gap."]}, "run_times": {"this_property": ["Our DFT code, PBEsol+U DFPT permittivity and Born charges with their ground state (44 atoms, 60 k-points, further k-points of its own for the field's response, spin-polarised): 13 min on 16 vCPUs (AMD EPYC).", "pydefect, image-charge correction: 2 s on 4 vCPUs (Intel Xeon).", "Its runs, timed or not, include those on its reference."]}}